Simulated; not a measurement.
{"material": "amorphous Hf₀.₇Ga₀.₃O₁.₈₅ on SiGe₃", "family": "amorphous insulators on silicon, germanium and other cubic channels", "design": {"channel": "SiGe3", "host": "Hf", "guest": "Ga", "share": 0.3, "nitrogen": 0}, "what": "one periodic stack of amorphous Hf₀.₇Ga₀.₃O₁.₈₅ and SiGe₃(001), with two interfaces", "formula": "Ga14Hf32Ge64O101Si24", "method": "A stack is periodic, with two abrupt interfaces on SiGe₃(001), and has no native oxide, interlayer, hydrogen or fixed charge. The insulator has just enough extra anions to take the electrons of the faces' cut bonds. The channel is an unstrained, ordered cell of eight atoms, and not a random alloy. The insulator was melted and quenched between the faces by the learned potential PET-MAD, with every mass set to 25 u, under restraints that keep the channel whole, its back bonds free of anions, the anions apart and the film unpolarised. Then r²SCAN relaxed it for up to about eight steps at one k-point, with the channel's inner planes held, and lined up the two sides by the potentials at their atoms. The insulator's edges are medians over 6 cells of the glass alone, which PET-MAD quenched and r²SCAN relaxed. They are from PBE0 with 1/ε∞ of exact exchange, in one snapshot of PET-MAD's zero-point and 300 K vibrations. The channel's edges are HSE06's at r²SCAN's lattice, with the valence edge raised as spin–orbit coupling raises r²SCAN's. The code is our DFT code, but for the channel's lattice and spin–orbit shift and the glass's ε∞, which are VASP's.", "check_against_measurements": {"summary": "This method failed its check, against internal photoemission from one group on 12 channels and photoemission from seven groups on silicon. Between channels, a change in the insulator's conduction edge over the channel's valence edge was 0.68 eV off (root mean square), where 0.5 was allowed and predicting no change gives 0.70. A change of insulator was 0.69 eV off for electrons, against 0.64, and 0.87 for holes, against 0.92. Without silica, both were about twice as far off as predicting no change. Against internal photoemission, the conduction edges of insulators other than silica lay 0.5 eV too low on silicon, on average, and 0.5 eV too high on germanium. Barriers for holes were 0.7 eV too high on average, and Al₂O₃'s and HfO₂'s on silicon 0.9 to 2.3 eV too high. Nine of the alloy channels weren't compared, SiGe among them. The channel's gap, which the barrier for electrons subtracts, is unchecked, as are the density, the permittivity and the bonds.", "properties": {}}, "caveats": ["The potential feels no long-range field, and it sets where the ions near the interface end up, and so the interface's dipole. Melting eight pairs again in r²SCAN moved their mean barriers by up to 0.7 eV, and the standard errors leave that out.", "A stack has a gap if r²SCAN gives it over 0.3 eV at its one k-point. The others are averaged in, and the mean is unsound if they are the majority.", "By our own rule, a cell is partly crystallised if its cations' strongest Bragg peak is over half a perfect crystal's. Glassy ones have 0.15 to 0.4 of it, and some lie between.", "The hybrid's gaps of these glasses can miss those of real films by about 2 eV either way. Silica's is 9.9 eV against a measured 8.9 (Afanas'ev and Stesmans, 2000)."], "this_stack": {"electron_barrier_ev": 1.474, "hole_barrier_ev": 3.676, "r2scan_gap_at_one_k_point_ev": 1.167}, "mean_of_all_stacks": {"electron_barrier_ev": 1.971, "hole_barrier_ev": 3.18, "percent_with_a_gap": 90.0}, "partly_crystallised": false, "strongest_bragg_peak_of_the_cations": 0.293, "mean_atom_of_the_channel_faces": {"bonds_to_insulator_anions": 2.0, "bonds_to_insulator_cations": 0.0, "bonds_along_the_face": 0.0, "share_with_under_four_bonds": 0.0}, "largest_force_left_ev_angstrom": 0.104, "quench_ps": 14.1, "structure_from_learned_potential": {"lattice_angstrom": [[11.229, 0.0, 0.0], [0.0, 11.229, 0.0], [0.0, 0.0, 32.288]], "sites_fractional": [["Ge", 0.0164, 0.0016, 0.4361], ["Ge", 0.2235, 0.2345, 0.4298], ["Ge", 0.995, 0.4844, 0.4332], ["Ge", 0.2713, 0.7663, 0.4417], ["Ge", 0.4752, 0.9845, 0.434], ["Ge", 0.7787, 0.277, 0.4297], ["Ge", 0.5302, 0.4937, 0.4362], ["Ge", 0.724, 0.7233, 0.4399], ["Ge", 0.3678, 0.1198, 0.389], ["Ge", 0.375, 0.6138, 0.3977], ["Ge", 0.8723, 0.1124, 0.3924], ["Ge", 0.8719, 0.626, 0.3938], ["Si", 0.1238, 0.377, 0.3867], ["Si", 0.1349, 0.8713, 0.3928], ["Si", 0.6369, 0.379, 0.3861], ["Si", 0.6224, 0.8701, 0.3945], ["Si", 0.2458, 0.9959, 0.3472], ["Si", 0.2523, 0.5008, 0.349], ["Si", 0.7437, 0.993, 0.35], ["Si", 0.7555, 0.505, 0.3466], ["Ge", 0.9964, 0.2457, 0.348], ["Ge", 0.0016, 0.7515, 0.3505], ["Ge", 0.5011, 0.2504, 0.3488], ["Ge", 0.497, 0.7458, 0.351], ["Ge", 0.1264, 0.1236, 0.3043], ["Ge", 0.3736, 0.3764, 0.3043], ["Ge", 0.1264, 0.6236, 0.3043], ["Ge", 0.3736, 0.8764, 0.3043], ["Ge", 0.6264, 0.1236, 0.3043], ["Ge", 0.8736, 0.3764, 0.3043], ["Ge", 0.6264, 0.6236, 0.3043], ["Ge", 0.8736, 0.8764, 0.3043], ["Ge", 0.0014, 0.9986, 0.2599], ["Ge", 0.2486, 0.2514, 0.2599], ["Ge", 0.0014, 0.4986, 0.2599], ["Ge", 0.2486, 0.7514, 0.2599], ["Ge", 0.5014, 0.9986, 0.2599], ["Ge", 0.7486, 0.2514, 0.2599], ["Ge", 0.5014, 0.4986, 0.2599], ["Ge", 0.7486, 0.7514, 0.2599], ["Ge", 0.3736, 0.1236, 0.2164], ["Ge", 0.3736, 0.6236, 0.2164], ["Ge", 0.8736, 0.1236, 0.2164], ["Ge", 0.8736, 0.6236, 0.2164], ["Si", 0.1264, 0.3764, 0.2164], ["Si", 0.1264, 0.8764, 0.2164], ["Si", 0.6264, 0.3764, 0.2164], ["Si", 0.6264, 0.8764, 0.2164], ["Si", 0.2486, 0.9986, 0.1739], ["Si", 0.2486, 0.4986, 0.1739], ["Si", 0.7486, 0.9986, 0.1739], ["Si", 0.7486, 0.4986, 0.1739], ["Ge", 0.0014, 0.2514, 0.1739], ["Ge", 0.0014, 0.7514, 0.1739], ["Ge", 0.5014, 0.2514, 0.1739], ["Ge", 0.5014, 0.7514, 0.1739], ["Ge", 0.1264, 0.1236, 0.1304], ["Ge", 0.3736, 0.3764, 0.1304], ["Ge", 0.1264, 0.6236, 0.1304], ["Ge", 0.3736, 0.8764, 0.1304], ["Ge", 0.6264, 0.1236, 0.1304], ["Ge", 0.8736, 0.3764, 0.1304], ["Ge", 0.6264, 0.6236, 0.1304], ["Ge", 0.8736, 0.8764, 0.1304], ["Ge", 0.0086, 0.9944, 0.0866], ["Ge", 0.2477, 0.254, 0.0836], ["Ge", 0.0041, 0.4979, 0.0832], ["Ge", 0.2521, 0.7517, 0.083], ["Ge", 0.5006, 0.9985, 0.0835], ["Ge", 0.7487, 0.2526, 0.0858], ["Ge", 0.5036, 0.4988, 0.0865], ["Ge", 0.7538, 0.7474, 0.0869], ["Ge", 0.3737, 0.1273, 0.0391], ["Ge", 0.3777, 0.617, 0.0413], ["Ge", 0.8716, 0.1143, 0.0469], ["Ge", 0.8756, 0.6238, 0.041], ["Si", 0.1316, 0.3838, 0.0363], ["Si", 0.1375, 0.8864, 0.0388], ["Si", 0.6381, 0.3898, 0.0428], ["Si", 0.6354, 0.8718, 0.044], ["Si", 0.2249, 0.0402, 0.9935], ["Si", 0.2893, 0.4775, 0.9936], ["Si", 0.7794, 0.9683, 0.003], ["Si", 0.739, 0.5253, 0.9948], ["Ge", 0.998, 0.2353, 0.0026], ["Ge", 0.9925, 0.7686, 0.0009], ["Ge", 0.5014, 0.2743, 0.0021], ["Ge", 0.5288, 0.728, 0.0026], ["Hf", 0.7575, 0.5031, 0.7644], ["O", 0.9182, 0.2245, 0.951], ["O", 0.6195, 0.5014, 0.7246], ["Ga", 0.6593, 0.0365, 0.6869], ["O", 0.2172, 0.7188, 0.4896], ["O", 0.9748, 0.7797, 0.7928], ["O", 0.5193, 0.0845, 0.4731], ["O", 0.9849, 0.0277, 0.643], ["O", 0.992, 0.7294, 0.5425], ["O", 0.2994, 0.348, 0.6241], ["Hf", 0.7477, 0.957, 0.8658], ["O", 0.3485, 0.3445, 0.7906], ["Hf", 0.7544, 0.7266, 0.6903], ["Hf", 0.0197, 0.6805, 0.6023], ["Hf", 0.9574, 0.4214, 0.6901], ["O", 0.2596, 0.5411, 0.9505], ["Hf", 0.8442, 0.7021, 0.8286], ["O", 0.1495, 0.776, 0.6314], ["O", 0.4347, 0.7198, 0.8724], ["O", 0.7732, 0.8823, 0.8071], ["Hf", 0.2079, 0.4988, 0.8933], ["O", 0.652, 0.119, 0.8783], ["O", 0.3788, 0.7276, 0.688], ["O", 0.1359, 0.5658, 0.5709], ["O", 0.0483, 0.5156, 0.4825], ["O", 0.0521, 0.0095, 0.725], ["O", 0.8125, 0.4671, 0.9571], ["O", 0.2642, 0.9605, 0.7054], ["O", 0.4644, 0.4845, 0.6682], ["O", 0.9419, 0.3343, 0.8398], ["O", 0.344, 0.5181, 0.7328], ["O", 0.8825, 0.8791, 0.9868], ["O", 0.0771, 0.9587, 0.9197], ["O", 0.8988, 0.3656, 0.4469], ["Hf", 0.9743, 0.1594, 0.8312], ["Ga", 0.235, 0.6816, 0.669], ["O", 0.1745, 0.309, 0.5621], ["O", 0.9164, 0.5563, 0.7963], ["O", 0.1093, 0.2129, 0.7903], ["O", 0.7175, 0.8826, 0.6622], ["O", 0.5752, 0.901, 0.8398], ["O", 0.0738, 0.4712, 0.7395], ["O", 0.68, 0.8596, 0.9086], ["O", 0.3632, 0.1058, 0.754], ["O", 0.0456, 0.9991, 0.8055], ["O", 0.2199, 0.2377, 0.7006], ["Hf", 0.2852, 0.7372, 0.8251], ["O", 0.7812, 0.778, 0.4856], ["O", 0.7557, 0.6923, 0.7626], ["O", 0.4468, 0.279, 0.7057], ["Hf", 0.8265, 0.9631, 0.6195], ["Ga", 0.1083, 0.6275, 0.5158], ["O", 0.4384, 0.7308, 0.7807], ["Ga", 0.0074, 0.1062, 0.9233], ["O", 0.4162, 0.9943, 0.8806], ["O", 0.6252, 0.3542, 0.6205], ["O", 0.9408, 0.5389, 0.6282], ["Hf", 0.5493, 0.2329, 0.5029], ["Hf", 0.307, 0.4032, 0.6834], ["O", 0.1134, 0.161, 0.8798], ["Ga", 0.8188, 0.1954, 0.7358], ["O", 0.6781, 0.3918, 0.8021], ["Hf", 0.6104, 0.7858, 0.7854], ["Hf", 0.6046, 0.3633, 0.6822], ["O", 0.7234, 0.2575, 0.4806], ["O", 0.3502, 0.5606, 0.8316], ["O", 0.1116, 0.1262, 0.4513], ["Hf", 0.1875, 0.0448, 0.7672], ["O", 0.6758, 0.1976, 0.5506], ["Ga", 0.16, 0.426, 0.6026], ["Hf", 0.238, 0.0216, 0.8901], ["O", 0.1543, 0.6584, 0.8695], ["O", 0.2198, 0.0895, 0.5465], ["O", 0.9511, 0.2072, 0.5288], ["O", 0.9221, 0.8022, 0.6369], ["O", 0.1516, 0.4359, 0.821], ["Ga", 0.5944, 0.1986, 0.6003], ["O", 0.2456, 0.2871, 0.4797], ["Hf", 0.0544, 0.7909, 0.8966], ["Ga", 0.4467, 0.2454, 0.7623], ["O", 0.7085, 0.626, 0.6427], ["O", 0.2905, 0.0163, 0.9502], ["O", 0.8317, 0.9211, 0.5627], ["Hf", 0.9078, 0.9446, 0.7655], ["O", 0.3021, 0.9042, 0.787], ["O", 0.0404, 0.7207, 0.9517], ["O", 0.9498, 0.2324, 0.7011], ["Hf", 0.7282, 0.1863, 0.9297], ["O", 0.8832, 0.5829, 0.7111], ["O", 0.4686, 0.8024, 0.96], ["Hf", 0.4091, 0.8689, 0.7286], ["O", 0.8028, 0.4244, 0.5586], ["Hf", 0.0498, 0.878, 0.6772], ["O", 0.534, 0.4352, 0.8714], ["Ga", 0.5085, 0.5813, 0.8508], ["Hf", 0.5064, 0.8531, 0.9033], ["Hf", 0.0801, 0.1749, 0.6649], ["O", 0.583, 0.7457, 0.7182], ["O", 0.7019, 0.0953, 0.6322], ["O", 0.2931, 0.3458, 0.8844], ["O", 0.6512, 0.65, 0.8294], ["Hf", 0.2384, 0.2761, 0.8336], ["O", 0.6649, 0.2139, 0.7134], ["O", 0.8793, 0.5972, 0.8768], ["Ga", 0.8934, 0.8498, 0.517], ["O", 0.5864, 0.2465, 0.9569], ["Ga", 0.812, 0.2816, 0.5321], ["O", 0.9855, 0.9471, 0.4851], ["O", 0.1918, 0.5289, 0.6572], ["O", 0.5031, 0.3848, 0.4744], ["O", 0.8513, 0.1234, 0.7887], ["Ga", 0.0063, 0.4086, 0.7917], ["O", 0.7931, 0.0263, 0.7221], ["O", 0.5285, 0.1845, 0.8083], ["O", 0.285, 0.0992, 0.8304], ["O", 0.8804, 0.0863, 0.8833], ["O", 0.4979, 0.9929, 0.6905], ["O", 0.2096, 0.8649, 0.8653], ["O", 0.1293, 0.7389, 0.7086], ["Hf", 0.0209, 0.6599, 0.7497], ["O", 0.624, 0.6084, 0.4568], ["O", 0.7887, 0.3945, 0.6704], ["O", 0.1834, 0.6544, 0.7832], ["O", 0.6352, 0.6199, 0.9814], ["O", 0.3777, 0.8775, 0.4566], ["Hf", 0.7694, 0.4785, 0.6146], ["O", 0.0564, 0.337, 0.6409], ["O", 0.1086, 0.1285, 0.9801], ["O", 0.0609, 0.4297, 0.9128], ["Ga", 0.2704, 0.5045, 0.7838], ["O", 0.3836, 0.371, 0.9854], ["O", 0.455, 0.2282, 0.5545], ["Hf", 0.6198, 0.3037, 0.8487], ["Hf", 0.307, 0.194, 0.5863], ["O", 0.2294, 0.1005, 0.6363], ["Hf", 0.8927, 0.4409, 0.9003], ["O", 0.7315, 0.0402, 0.9636], ["O", 0.8681, 0.366, 0.7512], ["Hf", 0.1206, 0.1992, 0.5162], ["O", 0.4544, 0.1558, 0.6296], ["O", 0.7548, 0.3253, 0.8896], ["O", 0.539, 0.9439, 0.7658], ["Hf", 0.4516, 0.02, 0.8152], ["Ga", 0.4807, 0.6038, 0.7099], ["O", 0.9171, 0.8172, 0.7166], ["Hf", 0.3598, 0.1115, 0.6814], ["O", 0.8972, 0.8324, 0.8711]]}, "structure_after_r2scan": {"lattice_angstrom": [[11.229, 0.0, 0.0], [0.0, 11.229, 0.0], [0.0, 0.0, 32.288]], "sites_fractional": [["Ge", 0.0129, 0.0039, 0.4348], ["Ge", 0.2202, 0.2356, 0.4305], ["Ge", 0.989, 0.4819, 0.4329], ["Ge", 0.2665, 0.7673, 0.441], ["Ge", 0.4709, 0.9835, 0.4338], ["Ge", 0.7734, 0.2772, 0.4297], ["Ge", 0.5256, 0.4956, 0.4348], ["Ge", 0.7188, 0.7228, 0.4378], ["Ge", 0.365, 0.1205, 0.3897], ["Ge", 0.3705, 0.6143, 0.3977], ["Ge", 0.8671, 0.1126, 0.3928], ["Ge", 0.8687, 0.6246, 0.3935], ["Si", 0.1222, 0.3771, 0.3875], ["Si", 0.1323, 0.8733, 0.3926], ["Si", 0.6338, 0.3797, 0.3861], ["Si", 0.619, 0.8712, 0.3945], ["Si", 0.2453, 0.9963, 0.3468], ["Si", 0.2503, 0.4999, 0.3486], ["Si", 0.7422, 0.9923, 0.3493], ["Si", 0.754, 0.5032, 0.346], ["Ge", 0.995, 0.2452, 0.3482], ["Ge", 0.0007, 0.7507, 0.35], ["Ge", 0.5, 0.2495, 0.3484], ["Ge", 0.4951, 0.7453, 0.3507], ["Ge", 0.1264, 0.1236, 0.3043], ["Ge", 0.3736, 0.3764, 0.3043], ["Ge", 0.1264, 0.6236, 0.3043], ["Ge", 0.3736, 0.8764, 0.3043], ["Ge", 0.6264, 0.1236, 0.3043], ["Ge", 0.8736, 0.3764, 0.3043], ["Ge", 0.6264, 0.6236, 0.3043], ["Ge", 0.8736, 0.8764, 0.3043], ["Ge", 0.0014, 0.9986, 0.2599], ["Ge", 0.2486, 0.2514, 0.2599], ["Ge", 0.0014, 0.4986, 0.2599], ["Ge", 0.2486, 0.7514, 0.2599], ["Ge", 0.5014, 0.9986, 0.2599], ["Ge", 0.7486, 0.2514, 0.2599], ["Ge", 0.5014, 0.4986, 0.2599], ["Ge", 0.7486, 0.7514, 0.2599], ["Ge", 0.3736, 0.1236, 0.2164], ["Ge", 0.3736, 0.6236, 0.2164], ["Ge", 0.8736, 0.1236, 0.2164], ["Ge", 0.8736, 0.6236, 0.2164], ["Si", 0.1264, 0.3764, 0.2164], ["Si", 0.1264, 0.8764, 0.2164], ["Si", 0.6264, 0.3764, 0.2164], ["Si", 0.6264, 0.8764, 0.2164], ["Si", 0.2486, 0.9986, 0.1739], ["Si", 0.2486, 0.4986, 0.1739], ["Si", 0.7486, 0.9986, 0.1739], ["Si", 0.7486, 0.4986, 0.1739], ["Ge", 0.0014, 0.2514, 0.1739], ["Ge", 0.0014, 0.7514, 0.1739], ["Ge", 0.5014, 0.2514, 0.1739], ["Ge", 0.5014, 0.7514, 0.1739], ["Ge", 0.1264, 0.1236, 0.1304], ["Ge", 0.3736, 0.3764, 0.1304], ["Ge", 0.1264, 0.6236, 0.1304], ["Ge", 0.3736, 0.8764, 0.1304], ["Ge", 0.6264, 0.1236, 0.1304], ["Ge", 0.8736, 0.3764, 0.1304], ["Ge", 0.6264, 0.6236, 0.1304], ["Ge", 0.8736, 0.8764, 0.1304], ["Ge", 0.0068, 0.9958, 0.0871], ["Ge", 0.2474, 0.2533, 0.0831], ["Ge", 0.0025, 0.4988, 0.0836], ["Ge", 0.2509, 0.7514, 0.0834], ["Ge", 0.4979, 0.9999, 0.0842], ["Ge", 0.7465, 0.255, 0.0864], ["Ge", 0.5015, 0.5007, 0.0861], ["Ge", 0.7514, 0.7496, 0.0872], ["Ge", 0.3719, 0.125, 0.0375], ["Ge", 0.374, 0.6184, 0.0397], ["Ge", 0.8686, 0.1162, 0.0479], ["Ge", 0.8725, 0.6253, 0.0415], ["Si", 0.1291, 0.3844, 0.0358], ["Si", 0.1326, 0.8842, 0.0392], ["Si", 0.6364, 0.3905, 0.0421], ["Si", 0.6308, 0.8743, 0.0443], ["Si", 0.2194, 0.0331, 0.9941], ["Si", 0.2842, 0.4762, 0.9926], ["Si", 0.7737, 0.9743, 0.0041], ["Si", 0.7364, 0.5299, 0.9951], ["Ge", 0.9986, 0.2314, 0.0036], ["Ge", 0.9839, 0.7728, 0.0017], ["Ge", 0.4975, 0.277, 0.0026], ["Ge", 0.5268, 0.731, 0.0027], ["Hf", 0.7373, 0.5058, 0.7641], ["O", 0.9129, 0.2238, 0.9531], ["O", 0.6007, 0.5264, 0.7232], ["Ga", 0.6369, 0.0185, 0.6822], ["O", 0.2075, 0.7209, 0.4887], ["O", 0.9511, 0.7898, 0.7889], ["O", 0.5097, 0.0856, 0.4736], ["O", 0.9566, 0.0323, 0.6408], ["O", 0.9801, 0.7322, 0.5417], ["O", 0.2813, 0.3512, 0.6269], ["Hf", 0.729, 0.9699, 0.8647], ["O", 0.3629, 0.3707, 0.7814], ["Hf", 0.7288, 0.7248, 0.6913], ["Hf", 0.0022, 0.6795, 0.6009], ["Hf", 0.9332, 0.4272, 0.6888], ["O", 0.2551, 0.5315, 0.9477], ["Hf", 0.8267, 0.7132, 0.8274], ["O", 0.1254, 0.78, 0.6313], ["O", 0.4133, 0.7399, 0.8737], ["O", 0.7535, 0.8953, 0.8044], ["Hf", 0.2048, 0.494, 0.89], ["O", 0.638, 0.1345, 0.8796], ["O", 0.3552, 0.7438, 0.6878], ["O", 0.12, 0.5666, 0.5709], ["O", 0.0387, 0.516, 0.4828], ["O", 0.0315, 0.0235, 0.72], ["O", 0.812, 0.4796, 0.9561], ["O", 0.2512, 0.9791, 0.7094], ["O", 0.4384, 0.498, 0.6682], ["O", 0.9324, 0.3438, 0.8386], ["O", 0.3156, 0.542, 0.7295], ["O", 0.8741, 0.8829, 0.9874], ["O", 0.0532, 0.9527, 0.9209], ["O", 0.896, 0.3607, 0.4477], ["Hf", 0.9665, 0.1696, 0.8318], ["Ga", 0.2128, 0.6902, 0.6697], ["O", 0.159, 0.3131, 0.5626], ["O", 0.8993, 0.5624, 0.7958], ["O", 0.0991, 0.2251, 0.7894], ["O", 0.6968, 0.8784, 0.6589], ["O", 0.5566, 0.9178, 0.8409], ["O", 0.0557, 0.4767, 0.7368], ["O", 0.6616, 0.8826, 0.9099], ["O", 0.3515, 0.1325, 0.7587], ["O", 0.0266, 0.0098, 0.8011], ["O", 0.195, 0.2386, 0.7038], ["Hf", 0.2671, 0.7488, 0.8274], ["O", 0.775, 0.7767, 0.484], ["O", 0.7288, 0.6925, 0.7659], ["O", 0.423, 0.2862, 0.6998], ["Hf", 0.8042, 0.9647, 0.6151], ["Ga", 0.0984, 0.6303, 0.515], ["O", 0.4199, 0.7393, 0.7823], ["Ga", 0.9844, 0.099, 0.9239], ["O", 0.3918, 0.0073, 0.8803], ["O", 0.6013, 0.3568, 0.621], ["O", 0.9176, 0.54, 0.6281], ["Hf", 0.5358, 0.2355, 0.5022], ["Hf", 0.2772, 0.4085, 0.6855], ["O", 0.0879, 0.1571, 0.8821], ["Ga", 0.787, 0.212, 0.7388], ["O", 0.6589, 0.416, 0.8082], ["Hf", 0.5897, 0.7981, 0.7879], ["Hf", 0.5738, 0.3844, 0.6819], ["O", 0.7115, 0.259, 0.4803], ["O", 0.3396, 0.5705, 0.8334], ["O", 0.1036, 0.1306, 0.4511], ["Hf", 0.1724, 0.0567, 0.7654], ["O", 0.6599, 0.2006, 0.5508], ["Ga", 0.1438, 0.428, 0.6036], ["Hf", 0.212, 0.0244, 0.8902], ["O", 0.1478, 0.6593, 0.8713], ["O", 0.2041, 0.0934, 0.5464], ["O", 0.9379, 0.2098, 0.5297], ["O", 0.8991, 0.8055, 0.632], ["O", 0.1501, 0.4383, 0.8158], ["Ga", 0.5705, 0.2024, 0.599], ["O", 0.2387, 0.2874, 0.4809], ["Hf", 0.0294, 0.7837, 0.8961], ["Ga", 0.4689, 0.2567, 0.7592], ["O", 0.6833, 0.6275, 0.6428], ["O", 0.2761, 0.002, 0.9496], ["O", 0.8154, 0.9268, 0.5585], ["Hf", 0.8848, 0.9596, 0.7634], ["O", 0.2852, 0.9157, 0.7871], ["O", 0.0243, 0.7201, 0.9521], ["O", 0.9132, 0.2394, 0.6991], ["Hf", 0.7229, 0.1952, 0.9301], ["O", 0.8641, 0.594, 0.7112], ["O", 0.4639, 0.8057, 0.9604], ["Hf", 0.3907, 0.879, 0.7304], ["O", 0.7839, 0.4232, 0.5592], ["Hf", 0.0164, 0.8817, 0.6741], ["O", 0.5218, 0.4595, 0.8789], ["Ga", 0.4948, 0.6019, 0.8557], ["Hf", 0.4883, 0.8725, 0.9051], ["Hf", 0.0532, 0.1734, 0.6688], ["O", 0.5615, 0.7621, 0.719], ["O", 0.6779, 0.0958, 0.6314], ["O", 0.2868, 0.34, 0.8757], ["O", 0.6359, 0.6777, 0.8367], ["Hf", 0.2554, 0.2839, 0.8208], ["O", 0.6248, 0.2723, 0.7331], ["O", 0.8925, 0.6191, 0.8765], ["Ga", 0.8849, 0.853, 0.5144], ["O", 0.5793, 0.2548, 0.956], ["Ga", 0.7971, 0.2817, 0.5316], ["O", 0.9811, 0.9501, 0.4843], ["O", 0.1709, 0.5382, 0.6563], ["O", 0.4944, 0.3874, 0.4733], ["O", 0.8371, 0.1338, 0.7887], ["Ga", 0.9969, 0.4141, 0.7904], ["O", 0.7519, 0.0503, 0.7222], ["O", 0.4981, 0.2053, 0.8161], ["O", 0.256, 0.1029, 0.8302], ["O", 0.8612, 0.0961, 0.8827], ["O", 0.4767, 0.0027, 0.6914], ["O", 0.1779, 0.8714, 0.8632], ["O", 0.1033, 0.7511, 0.7082], ["Hf", 0.0075, 0.6625, 0.7503], ["O", 0.6183, 0.61, 0.4558], ["O", 0.7615, 0.403, 0.6716], ["O", 0.1668, 0.6643, 0.7844], ["O", 0.6332, 0.6243, 0.9813], ["O", 0.3754, 0.8749, 0.4566], ["Hf", 0.7457, 0.4811, 0.6141], ["O", 0.0414, 0.3408, 0.6439], ["O", 0.1061, 0.1241, 0.9818], ["O", 0.0538, 0.4316, 0.9092], ["Ga", 0.2678, 0.5224, 0.7833], ["O", 0.3786, 0.37, 0.9851], ["O", 0.4386, 0.2329, 0.5544], ["Hf", 0.6, 0.324, 0.8547], ["Hf", 0.2882, 0.1969, 0.5864], ["O", 0.2042, 0.1103, 0.6373], ["Hf", 0.8874, 0.4563, 0.8988], ["O", 0.7278, 0.0517, 0.9655], ["O", 0.8532, 0.3733, 0.7525], ["Hf", 0.1067, 0.2029, 0.5153], ["O", 0.4324, 0.1501, 0.6276], ["O", 0.747, 0.3401, 0.8906], ["O", 0.5176, 0.9558, 0.7675], ["Hf", 0.4294, 0.0361, 0.8165], ["Ga", 0.4571, 0.6202, 0.7085], ["O", 0.8814, 0.8356, 0.7134], ["Hf", 0.3395, 0.123, 0.6808], ["O", 0.8754, 0.8452, 0.869]]}, "definitions": "The barrier for holes is the channel's valence edge less the insulator's, and that for electrons is the insulator's conduction edge less the channel's. By our own rule, the glass's valence edge passes over one filled level for every 20 anions, which in oxides usually puts it 0.2 to 0.7 eV under the highest, and with nitrogen can put it further. Its conduction edge passes over up to as many empty levels that are spread over fewer than ten atoms.", "run_times": ["r²SCAN and HSE06 on the channel's crystal in our DFT code (8 atoms): 227 s on 16 vCPUs (AMD EPYC).", "melt, quench and vibrations of the glass with PET-MAD, 6 runs (114 atoms): 1,248 to 3,515 s each on 4 vCPUs (AMD EPYC, Intel Xeon).", "r²SCAN relaxation of the glass in our DFT code, 6 runs (114 atoms): 141 to 385 s each on 16 vCPUs (AMD EPYC).", "levels of the glass in our DFT code, once with HSE06 and twice with dielectric-dependent PBE0, 6 runs (114 atoms): 635 to 1,113 s each on 16 vCPUs (AMD EPYC, Intel Xeon).", "melt and quench of the insulator on the channel with PET-MAD, 10 runs (235 atoms): 595 to 1,484 s each on 16 vCPUs (AMD EPYC, Intel Xeon).", "r²SCAN relaxation of the stack in our DFT code, 10 runs (235 atoms): 213 to 1,477 s each on 16 vCPUs (AMD EPYC, Intel Xeon)."]}